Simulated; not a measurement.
{"series": "Ru(acac)(CO)2* → Ru(acac)(CO)* + CO* (acac is acetylacetonate, C5H7O2), on the clean faces of conductors", "what_changes": "the face", "about": "These values are gathered from the members' own records, and the series may have further members that aren't given here. A pair of members is compared in the methods that have both. The methods disagree on it if two put it in opposite orders, each by more than any stated margin, and it's otherwise too close to tell if one is within that margin. Signs are counted likewise. A percentage is null where the mean size is within the margin. Agreement between methods doesn't show that they're right.", "quantities": [{"quantity": "the reaction's energy, in eV", "methods_and_checks": ["Plane-wave PAW DFT. rev-vdW-DF2 made the structures and vibrations, from starts that learned potentials proposed, and r²SCAN+rVV10, optB88-vdW and RPBE are single points on those structures. optB88-vdW is close kin to rev-vdW-DF2, so their agreement shows little, and RPBE has no dispersion, so it binds large fragments too weakly. A star marks what is adsorbed. Each fragment is alone in its cell on a clean face, where a film that grows is crowded and rough. Energies are electronic, with no zero-point energy unless they say so. Against 9 binding energies of H, O and small molecules on Ru, Rh and Ir, derived from measurements, the mean absolute error was 0.33 eV (29% of the mean size) in rev-vdW-DF2, 0.49 (43%) in r²SCAN+rVV10, 0.33 (29%) in optB88-vdW and 0.29 (25%) in RPBE. In rev-vdW-DF2, all of them were too strong. RPBE's error is mostly that of NH₃ and two alkanes, which it binds too weakly or not at all. In rev-vdW-DF2, 7 differences between them of over 0.2 eV (0.61 on average) were 25% off, and 100% had the right sign. So rev-vdW-DF2 missed our pass mark (0.2 eV and 25%, with differences under 50% off and 85% right in sign). Trends between faces are barely tested. No measured case had a halogen, a precursor or a large ligand, or was on Mo or a compound. In all 26 whole reactions that were checked against tabulated enthalpies (of metal halides, carbonyls and RuO₄), all four methods put the way from the gaseous precursor to the film too far uphill, by a mean 1.6 to 1.9 eV a molecule (47% to 57% of the mean size). Their spread doesn't show this error, and how it's shared among the steps is unknown."], "members": [{"member": "CsCl-type RuSi(110)", "rev-vdW-DF2": -0.08, "r²SCAN+rVV10": -0.13, "optB88-vdW": -0.09, "RPBE": -0.25}, {"member": "Ru(0001)", "note": "Ru(acac)(CO)2* has a ligand that touches its Ru only by another atom than the usual C, which is 2.64 Å away.", "rev-vdW-DF2": 0.14, "r²SCAN+rVV10": 0.18, "optB88-vdW": -0.04, "RPBE": -0.89}, {"member": "Ru(10-11)", "rev-vdW-DF2": -0.48, "r²SCAN+rVV10": -0.54, "RPBE": -0.16}, {"member": "Ru(10-15)", "rev-vdW-DF2": -0.59, "r²SCAN+rVV10": -0.66, "optB88-vdW": -0.44, "RPBE": -0.28}, {"member": "RuAl(100)", "rev-vdW-DF2": 0.85, "r²SCAN+rVV10": 0.92, "optB88-vdW": 0.78, "RPBE": 0.94}, {"member": "RuAl(110)", "rev-vdW-DF2": -0.36, "r²SCAN+rVV10": -0.49, "optB88-vdW": -0.29, "RPBE": -0.17}]}, {"quantity": "the barrier, as the rise from the reactants to the highest of them, the top and the products, in eV", "methods_and_checks": ["Plane-wave PAW DFT. rev-vdW-DF2 made the structures and vibrations, from starts that learned potentials proposed, and r²SCAN+rVV10, optB88-vdW and RPBE are single points on those structures. optB88-vdW is close kin to rev-vdW-DF2, so their agreement shows little, and RPBE has no dispersion, so it binds large fragments too weakly. A star marks what is adsorbed. Each fragment is alone in its cell on a clean face, where a film that grows is crowded and rough. Energies are electronic, with no zero-point energy unless they say so. Against 15 barriers of small molecules on Ru, Rh, Ir and NiAl, derived from measurements (three are those of functionals that match molecular beams, one of them RPBE), the mean absolute error was 0.41 eV (46% of the mean size) in rev-vdW-DF2, 0.50 (55%) in r²SCAN+rVV10, 0.35 (39%) in optB88-vdW and 0.16 (18%) in RPBE. On average rev-vdW-DF2 put the 7 from the gas 0.56 eV (77%) too low, the 5 splittings on the surface 0.29 eV (31%) too low and the 3 recombinations 0.28 eV (22%) too high. In rev-vdW-DF2, 29 differences between them of over 0.2 eV (0.87 on average) were 58% off, and 86% had the right sign. So rev-vdW-DF2 missed our pass mark (0.2 eV and 25%, with differences under 50% off and 85% right in sign). RPBE met it. Trends between faces are barely tested. No measured case had a halogen, a precursor or a large ligand, or was on Mo or a silicide. In all 26 whole reactions that were checked against tabulated enthalpies (of metal halides, carbonyls and RuO₄), all four methods put the way from the gaseous precursor to the film too far uphill, by a mean 1.6 to 1.9 eV a molecule (47% to 57% of the mean size). Their spread doesn't show this error, and how it's shared among the steps is unknown."], "members": [{"member": "CsCl-type RuSi(110)", "rev-vdW-DF2": 0.56, "r²SCAN+rVV10": 0.65, "optB88-vdW": 0.47, "RPBE": 0.04}, {"member": "Ru(0001)", "note": "Ru(acac)(CO)2* has a ligand that touches its Ru only by another atom than the usual C, which is 2.64 Å away.", "rev-vdW-DF2": 0.37, "r²SCAN+rVV10": 0.37, "RPBE": 0.07}, {"member": "Ru(10-11)", "note": "On the lowest proposed path DFT couldn't converge this step's saddle, so the barrier is only an estimate, which may be too high or too low.", "rev-vdW-DF2": 0.05, "r²SCAN+rVV10": 0.05, "optB88-vdW": 0.06, "RPBE": 0.03}, {"member": "Ru(10-15)", "r²SCAN+rVV10": 0.21, "optB88-vdW": 0.34, "RPBE": 0.68}, {"member": "RuAl(100)", "rev-vdW-DF2": 1.63, "r²SCAN+rVV10": 1.83, "optB88-vdW": 1.55, "RPBE": 1.59}, {"member": "RuAl(110)", "note": "The top has a moment, but r²SCAN+rVV10 would make the whole slab a magnet. So that method ran without spin, and its energy includes rev-vdW-DF2's change with spin, of -0.01 eV.", "rev-vdW-DF2": 0.54, "r²SCAN+rVV10": 0.24, "optB88-vdW": 0.59, "RPBE": 0.91}]}]}